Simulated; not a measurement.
{"formula": "Na3PS4", "space_group": "P-42_1c", "property": "the optical frequencies, with the atoms that move in each", "method": {"name": "lattice dynamics at Γ, starting from the crystal as relaxed in revPBE", "program": "our DFT code", "run_in": "revPBE", "as_run": ["Our DFT code calculated the vibrations at Γ by perturbation theory in revPBE, for the relaxed crystal."], "in_general": "The harmonic frequencies at the zone centre of the primitive cell are calculated in the ground state's own method and magnetic order, for a metal or an insulator. They leave out the longitudinal shift, anharmonicity and the rest of the zone, so they can't show that a crystal is stable. Against 15 or more crystals' measurements, r²SCAN's and HSE06's highest frequency was typically 2 or 3% off, more if soft. Our DFT code gives the force constants, or VASP the forces on displaced atoms, from which our own scripts take them. The scripts impose the crystal's symmetry and the acoustic sum rule, and find the modes."}, "notes": ["Our DFT code calculated the vibrations at Γ by perturbation theory in revPBE, for the relaxed crystal."], "caution": "Some of these results are doubtful; see the notes after them.", "structure": {"cell": {"a": 7.151, "c": 7.306}, "sites": [["Na", "2a", 0, 0, 0], ["Na", "4d", 0, 0.5, 0.0926], ["P", "2b", 0, 0, 0.5], ["S", "8e", 0.1478, 0.1871, 0.3374]], "relaxed_in": "revPBE", "starting_structure": "a measured one from the Crystallography Open Database"}, "values": {"lowest_optical_vibration_at_Γ_in_cm⁻¹": 19, "highest_vibration_at_Γ_without_the_longitudinal_shift_in_cm⁻¹": 534}, "notes_on_the_results": {"notes": ["Optical vibrations at Γ in cm⁻¹, each with the element that has the largest share of its kinetic energy: 19 (×2, 65% Na), 59 (×2, 76% Na), 63 (97% Na), 69 (83% Na), 82 (×2, 63% S), 84 (56% S), 97 (×2, 56% S), 105 (×2, 74% S), 117 (97% S), 120 (72% S), 127 (×2, 93% Na), 137 (86% Na), 139 (×2, 85% Na), 143 (85% Na), 144 (70% Na), 147 (86% Na), 169 (×2, 72% Na), 170 (×2, 80% Na), 193 (100% S), 196 (98% S), 209 (100% S), 211 (98% S), 255 (84% S), 256 (88% S), 265 (×2, 84% S), 267 (×2, 88% S), 390 (100% S), 392 (100% S), 503 (64% P), 504 (×2, 64% P), 533 (65% P), 534 (×2, 66% P). In a polar crystal these are the transverse frequencies.", "The lowest frequency is too near zero to tell whether the crystal would distort, since for such a vibration a real one under 20 cm⁻¹ can't be told from an imaginary one.", "Each element's frequency in cm⁻¹, if one of its atoms moved in every primitive cell, all in step, with the other atoms held, as a root mean square over sites and directions: Na 124, P 430 and S 249. The root mean square of all the frequencies at Γ, with the three acoustic ones as zero, is 245 cm⁻¹."], "on_the_method": {"caveats": ["The lowest frequency is too near zero to tell whether the crystal would distort, since for such a vibration a real one under 20 cm⁻¹ can't be told from an imaginary one."]}}, "run_times": {"this_calculation": ["Our DFT code, revPBE DFPT Γ-point phonons with their ground state (16 atoms, 48 k-points): 31 s on 16 vCPUs (Intel Xeon)."]}}